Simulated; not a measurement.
{"formula": "Zn2GeO4", "space_group": "R-3", "property": "relaxed structure and ground state", "method": {"name": "PBE", "program": "VASP 6.6.1", "in_general": "The crystal is relaxed with density functional theory in VASP, a plane-wave PAW code, using PBE, a GGA functional, with spin. DFT starts from a learned potential's guess (PET-MAD or PET-OMat) where that lies near the starting structure, and from the starting structure too where the guess goes far. A few collinear magnetic orders are tried wherever a moment survives, and the relaxation keeps the starting symmetry unless such an order lowers it. All this is at 0 K, for perfectly ordered crystals, without zero-point energy, spin–orbit coupling, a Hubbard U or long-range dispersion forces. VASP gives the energies, forces and stresses, and our own optimiser moves the atoms and the cell, with the stress corrected for the finite cutoff."}, "structure": {"cell": {"a": 14.458, "c": 9.65}, "sites": [["Zn", "18f", 0.0187, 0.2105, 0.0841], ["Zn", "18f", 0.0231, 0.2143, 0.4172], ["Ge", "18f", 0.0175, 0.2127, 0.75], ["O", "18f", 0.0022, 0.3272, 0.7482], ["O", "18f", 0.0819, 0.2076, 0.9039], ["O", "18f", 0.0851, 0.2082, 0.5979], ["O", "18f", 0.1003, 0.215, 0.2494]], "relaxed_in": "PBE", "starting_structure": "a measured one from the Crystallography Open Database", "before_relaxation": {"space_group": "R-3", "cell": {"a": 14.27, "c": 9.581}, "sites": [["Zn", "18f", 0.021, 0.215, 0.083], ["Zn", "18f", 0.021, 0.215, 0.417], ["Ge", "18f", 0.021, 0.215, 0.75], ["O", "18f", 0.001, 0.329, 0.75], ["O", "18f", 0.091, 0.221, 0.904], ["O", "18f", 0.091, 0.222, 0.597], ["O", "18f", 0.109, 0.223, 0.25]]}}, "values": {"volume_Å3_per_atom": 13.87, "density_g_per_cm3": 4.57, "formation_energy_eV_per_atom": -1.548, "band_gap_eV": 1.98, "least_direct_gap_eV": 1.98, "magnetic_order": "none"}, "measured": ["Measured at an unlisted temperature: a = 14.270 Å and c = 9.581 Å (Soviet Physics Crystallography 15, 387, 1970; COD 9014631). The relaxed volume is 3.4% larger. In the measured cell, the relaxed fractional coordinates put every atom within 0.18 Å of its measured place."], "notes_on_the_results": {"notes": ["Relaxed Zn₂GeO₄: space group R-3, 42 atoms in the primitive cell, 13.87 Å³ per atom, 4.57 g/cm³", "Neighbours: Zn1 and Zn2 have 4 O at 1.96 to 2.01 Å [ZnO₄ tetrahedron, angles 104 to 117°]. Ge has 4 O (1 at 1.77 and 3 at 1.78 Å) [GeO₄ tetrahedron, angles 106 to 112°]. O1, O2, O3 and O4 have 1 Ge at 1.77 to 1.78 Å and 2 Zn at 1.96 to 2.01 Å. The shortest Zn–Ge distance is 3.21 Å and Zn–Zn 3.21 Å.", "DFT ends in this structure both from the starting structure and from a learned potential's guess.", "Formation energy: −1.548 eV per atom, from hcp Zn (space group P6_3/mmc), Ge (space group Fd-3m) and O₂ molecules.", "Magnetism: no moments survive from a start with parallel spins.", "Band gap (PBE): 1.98 eV, direct, at Γ."]}, "run_times": {"this_calculation": ["The learned potential PET-MAD, first guess at the structure, which DFT may not use (42 atoms): 16 s on 4 vCPUs (AMD EPYC).", "VASP, PBE single point, 3 runs (42 atoms): from 2.7 min to 7.8 min (both of those: 2×2×2 k-mesh, spin-polarised, light settings) on 32 vCPUs, summing to 16 min.", "The learned potential PET-OMat, finite-difference Hessian to precondition DFT's relaxation, 2 runs (42 atoms): 15 to 17 s each on 4 vCPUs (Intel Xeon).", "VASP, PBE relaxation, 2 runs (42 atoms, 2×2×2 k-mesh): 12 min (6 steps) and 13 min (5 steps) on 32 vCPUs.", "VASP, PBE single point with band energies (42 atoms, 3×3×3 k-mesh, bands at 50 k-points): 15 min on 32 vCPUs (AMD EPYC).", "Together these used 30 vCPU-hours."]}}